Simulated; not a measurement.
{"formula": "RbAgSeCl6", "space_group": "P312", "property": "orbital make-up of the electronic states", "method": {"name": "r²SCAN+rVV10, with Löwdin's projections of the states", "program": "our DFT code", "known_error": "In our tests on 61 crystals, our DFT code and VASP agreed within 0.05 eV on a centre and 1 point on a share nine times in ten, but another choice of orbitals often changes a share by 10 to 60% of itself, and typically moves a centre by 0.1 eV, or by 0.3 for an early metal's d and 0.7 for a metal's p."}, "notes": ["Our DFT code projects the states on free atoms' orbitals, made orthogonal by Löwdin's method, and our own script averages over energy, so counts and shares are approximate.", "A shell's centre is the mean energy of the middle 80% of its filled states, over all its element's atoms, and its marks are the means around their 10% and 90% points. Its count includes its share of the bonds, so a formally empty shell has one too.", "Energies are from the valence-band top, and states are counted down to −12 eV, or −17 for Rb 4p, Se 4p and Cl 3p. A shell may have gaps between its marks, so its centre is a mean and needn't be a level. Weight in a distant band can pull a mark far out, and the centre too.", "The shares of the highest filled and the lowest empty state are means over any states that are degenerate with them. Those within 0.3 eV can differ, since a flatter band nearby can outweigh that state.", "The rest of the states lies in shells that aren't named, such as most elements' outer s, or in no orbital, as between the atoms. Most metals' empty p shells aren't projected on, so their neighbours' counts and shares take in part of that weight.", "These states are calculated without spin–orbit coupling, which would split Rb 4p and Se 4p.", "The remaining notes are on the crystal's structure and ground state.", "r²SCAN+rVV10 puts Cu's and Ag's filled d levels too high, so such a compound's gap is typically 1 to 2 eV too narrow, and can close."], "values": {"filled_shells": {"Rb 4p": {"electrons_per_atom": 6.0, "centre_eV": -9.58, "lower_mark_eV": -9.6, "upper_mark_eV": -9.5}, "Ag 4d": {"electrons_per_atom": 9.9, "centre_eV": -1.5, "lower_mark_eV": -3.1, "upper_mark_eV": -0.1}, "Se 4p": {"electrons_per_atom": 2.9, "centre_eV": null, "lower_mark_eV": null, "upper_mark_eV": -5.3}, "Cl 3p": {"electrons_per_atom": 5.4, "centre_eV": -2.42, "lower_mark_eV": -4.7, "upper_mark_eV": -0.9}}, "shares_within_0.3_eV_of_the_valence_band_top_percent": {"Ag 4d": 52, "Cl 3p": 46, "Se 4p": 1, "the rest": 2}, "shares_within_0.3_eV_of_the_conduction_band_bottom_percent": {"Se 4p": 46, "Cl 3p": 44, "Ag 4d": 1, "the rest": 9}, "shares_of_the_highest_filled_state_percent": {"Ag 4d": 51, "Cl 3p": 48, "the rest": 1}, "shares_of_the_lowest_empty_state_percent": {"Se 4p": 47, "Cl 3p": 43, "the rest": 10}}, "structure": {"cell": {"a": 6.798, "c": 6.816}, "sites": [["Rb", "1a", 0, 0, 0], ["Ag", "1d", "1/3", "2/3", 0.5], ["Se", "1f", "2/3", "1/3", 0.5], ["Cl", "6l", 0.3873, 0.0331, 0.7063]], "relaxed_in": "r²SCAN+rVV10", "starting_structure": "a calculated one from the Alexandria database"}, "ground_state": {"method": "r²SCAN+rVV10", "program": "our DFT code", "energy_above_hull_meV_per_atom": 84, "magnetic_order": "none"}, "notes_on_the_results": {"notes": ["Part of Se 4p lies far down, among the s bands, which pull its lower mark down to −14.7 eV, and can pull its centre too, which comes out at −6.48 eV, so neither is given as a value.", "The highest energy at which Rb 4p holds most of the states is −9.52 eV, and the next band begins 3.75 eV above that.", "The remaining notes are on the crystal's structure and ground state.", "The crystal's relaxation began in space group C2 with 9 atoms in the primitive cell, and ended within 0.03 Å of the higher symmetry of space group P312."]}, "run_times": {"this_property": ["Our DFT code, r²SCAN+rVV10 single point with density of states (9 atoms, 100 k-points, 800-point k-mesh for the density of states): 57 s on 16 vCPUs (Intel Xeon)."]}}